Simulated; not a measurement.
{"property": "hyperfine couplings of a paramagnetic defect, as ESR and ENDOR would see them", "host": "silicon", "formula": "Si", "defect": "Al on a site of Si next to N on a site of Si", "symbol": "Al_Si–N_Si", "charge": -1, "spin_S": "1/2", "method": "Every coupling is calculated by DFT, and not measured, in the plane-wave PAW program VASP 6.6.1 (a patched build), with the tensors as in Szász, Hornos, Marsman and Gali (Phys. Rev. B 88, 075202). Each is under its method's name: the screened hybrid HSE06; DD-PBE0, an unscreened hybrid with a share of 1/ε∞ = 0.089 of exact exchange (with ε∞ from HSE06 in our DFT code); the meta-GGA r²SCAN; or the GGA PBEsol. With less exact exchange a trapped carrier tends to spread further. The cell has 216 sites, on r²SCAN's lattice from our DFT code, with the Γ point alone, a cutoff of 400 eV and the PAW files Al_GW, N and Si_GW. The starting structure and the spin came from an earlier search over sites, shapes and spins, in r²SCAN and HSE06 in our DFT code. HSE06 relaxed it at that spin, aiming at forces under 0.05 eV/Å. Each method was then made self-consistent at that one structure and spin, from HSE06's orbitals. To show the one k-point's error, which is probably smaller in the hybrids, PBEsol was also run on a 2×2×2 Monkhorst–Pack mesh. The contact term includes VASP's perturbative term for the core's polarisation at N, which VASP finds with a GGA's potential in every method. It leaves out the frozen core's polarisation at Al and Si. The calculation is scalar-relativistic, with no spin–orbit coupling, and so has no g shift and no orbital term. It has no vibrations either. Nuclear spins, moments and abundances are from EasySpin's table, after Stone (IAEA INDC(NDS)-0658 and 0650).", "lab_check": "For nuclei other than transition-metal guests' own, the method passed its check against 73 measured couplings of 45 centres: HSE06's median error in a coupling's size was 7%, with 65 within 30%. DD-PBE0's was 7%, r²SCAN's 10% and PBEsol's 19%. HSE06's median error in 16 measured quadrupole couplings' sizes was 8%, and 58 of 71 centres had the point group of their source's model. Signs weren't checked, and many of the measured values were read from abstracts or from others' tables. Another 8 measured centres have no finished calculation.", "known_error": "In tests in HSE06 on a few centres, the largest coupling of the atom with the most spin changed by up to 7% in a cell twice as large (5 centres, in SiC, AlN, Si₃N₄ and HfO₂), by up to 3% with a higher cutoff and finer grids (9 centres), and by under 1% when relaxed further (10). In the first two of those tests, weaker couplings changed by up to 11% and 6%. All of those were at the Γ point. For five more centres in smaller cells of InGaZnO₄, In₂O₃ and ZnO, three of them at a mean-value point, the higher cutoff and finer grids changed none by over 4%. In narrower gaps the spin reaches further, and the errors are larger: for Se⁺ in Si, in PBEsol, 512 sites on a mesh changed the nearest Si's coupling by about 20%, and a weaker one by over a factor of two. Each PAW file was tested on a few small radicals or free ions, against all-electron X2C in PySCF in the same functional, with the coupling's operator by our own code. Each isotope below has VASP's error in a for the worst test with s-like spin, and for the worst with pure p or d spin, whose a comes from polarisation alone, where there was such a test. Those errors are percentages of the all-electron HSE06 value, and a positive one lies on the side away from zero. With p or d spin, much of r²SCAN's and PBEsol's difference from HSE06 in a is this error in the core's treatment, so b and the atoms' spins compare the functionals more fairly. The field gradients weren't tested in that way. Quadrupole couplings of B, Zn, Ga, Ge and In may be somewhat off. Searching 61 defects again, with three times the random moves, found a lower state at 7 of their 183 stable charges (4%).", "definitions": "Couplings are for H = S·A·I, with the state's whole spin S, and include the sign of the isotope's magnetic moment. The isotropic part a is the contact term. The axial part b is half of the dipolar principal value of largest size, so an axial tensor has a + 2b along its axis and a − b across it. At g = 2, 28.0 MHz splits a line by 1 mT. Vzz is the electric field gradient's principal value of largest size, and η is |Vxx − Vyy|/|Vzz|. In the methods other than HSE06, b and Vzz are from the principal values whose axes lie nearest to HSE06's. An atom's spin is the net spin, in electrons, of all the space that is nearer to it than to any other atom, so a vacancy's is shared among its neighbours. The parts by angular momentum are those within its PAW sphere, which misses much of a diffuse orbital and can take in some of a neighbour's. Places are in Å from the defect's middle. They and the axes are in the Cartesian frame of the primitive cell below. A small v is a vacancy.", "notes": ["The quadrupole coupling of Al may be somewhat too small, through its PAW file."], "structure_in_HSE06": {"in_words": "One N lies 0.56 Å from a 4-fold site of Si, with 2 Si at 1.79 Å and 1 Al at 1.95 Å. One Al lies 0.48 Å from a 4-fold site of Si, with 1 N at 1.95 Å and 5 Si at 2.45 to 3.16 Å. Those two atoms are 1.95 Å apart.", "atoms_as_element_x_y_z_spin": ["N -0.73 -0.46 -0.46 0.09", "Al 0.73 0.46 0.46 0.01", "Si -1.55 -1.73 0.50 0.01", "Si -1.55 0.50 -1.73 0.01", "Si -0.31 2.03 2.03 0.00", "Si 2.36 1.95 -0.71 0.00", "Si 2.36 -0.71 1.95 0.00", "Si 1.20 -2.12 -2.11 0.53"]}, "spin_on_all_atoms_by_element": {"HSE06": {"Al": 0.01, "N": 0.09, "Si": 0.9}, "DD-PBE0": {"Al": 0.01, "N": 0.08, "Si": 0.91}, "r²SCAN": {"Al": 0.01, "N": 0.08, "Si": 0.91}, "PBEsol": {"Al": 0.02, "N": 0.07, "Si": 0.91}, "PBEsol on the mesh": {"Al": 0.01, "N": 0.09, "Si": 0.9}}, "isotopes": {"¹⁴N": {"I": "1", "γ/2π_MHz/T": 3.078, "Q_barn": 0.02044, "natural_abundance_percent": 99.632, "tests_on_radicals": {"with s-like spin": {"all_electron_a_in_HSE06_MHz": 127, "VASP's_error_percent": {"HSE06": 2, "r²SCAN": 13, "PBEsol": 5}}, "with pure p spin": {"all_electron_a_in_HSE06_MHz": 26.2, "VASP's_error_percent": {"HSE06": 6, "r²SCAN": 67, "PBEsol": 22}}, "VASP's_error_in_b_in_HSE06_percent": 3}}, "²⁷Al": {"I": "5/2", "γ/2π_MHz/T": 11.103, "Q_barn": 0.1466, "natural_abundance_percent": 100.0, "tests_on_radicals": {"with s-like spin": {"all_electron_a_in_HSE06_MHz": 640, "VASP's_error_percent": {"HSE06": -1, "r²SCAN": -5, "PBEsol": 0}}, "with pure p spin": {"all_electron_a_in_HSE06_MHz": -118, "VASP's_error_percent": {"HSE06": 4, "r²SCAN": 11, "PBEsol": -4}}, "VASP's_error_in_b_in_HSE06_percent": 0}}, "²⁹Si": {"I": "1/2", "γ/2π_MHz/T": -8.465, "natural_abundance_percent": 4.6832, "tests_on_radicals": {"with s-like spin": {"all_electron_a_in_HSE06_MHz": -416, "VASP's_error_percent": {"HSE06": 1, "r²SCAN": -5, "PBEsol": 2}}, "with pure p spin": {"all_electron_a_in_HSE06_MHz": -145, "VASP's_error_percent": {"HSE06": 3, "r²SCAN": -15, "PBEsol": 8}}, "VASP's_error_in_b_in_HSE06_percent": -1}}}, "about_the_shells": "No symmetry was imposed on the runs. The approximate point group has those of the crystal's operations that keep the nearby atoms within 0.07 Å (0.2 Å in a flexible network, if its bonds match), and the main spins and their couplings within 15%, in HSE06 or on a mesh if one was run. Spins and tensors are averaged over it, since the supercell and its k-point often have less symmetry than the defect. Where they split like nuclei by more than that, the group found is too low. A shell is the nuclei of one element that lie about as far from the defect's middle and whose principal values match within about 5% of the largest, by symmetry or by chance. Its values are their mean, and its place, neighbours and axis are those of one of them. Only the defect's own atoms, those with the most spin and the most strongly coupled are given, and none that lies nearly as close to the defect's image in the next cell. The values are for one frozen structure, whose spin can be gathered on fewer atoms than ESR finds. A real centre that hops or tunnels between like distortions shows their average, and one on another of the host's sites may differ.", "approximate_point_group": "Cs", "shells": [{"nucleus": "¹⁴N", "count": 1, "role": "the defect's own", "place_Å": "-0.73 -0.46 -0.46", "from_the_nearest_atom_with_the_most_spin_Å": 3.03, "neighbours": "2 Si at 1.79 Å and 1 Al at 1.95 Å", "spin_on_each_atom": {"HSE06": 0.085, "DD-PBE0": 0.081, "r²SCAN": 0.082, "PBEsol": 0.07, "PBEsol on the mesh": 0.088}, "spin_in_its_sphere_in_HSE06": {"s": 0.013, "p": 0.04}, "isotropic_a_MHz": {"HSE06": 37.4, "DD-PBE0": 37.3, "r²SCAN": 39.6, "PBEsol": 37.8, "PBEsol on the mesh": 33.1}, "core's_part_of_a_in_HSE06_MHz": -2.35, "axial_b_MHz": {"HSE06": 2.98, "DD-PBE0": 2.68, "r²SCAN": 2.84, "PBEsol": 1.93, "PBEsol on the mesh": 3.15}, "principal_values_in_HSE06_MHz": [43.3, 34.4, 34.4], "axis_of_b_in_HSE06": "0.61 -0.56 -0.56", "quadrupole_coupling_eQVzz/h_MHz": {"HSE06": -2.06, "DD-PBE0": -1.91, "r²SCAN": -1.94, "PBEsol": -1.68, "PBEsol on the mesh": -1.74}, "η_in_HSE06": 0.76}, {"nucleus": "²⁷Al", "count": 1, "role": "the defect's own", "place_Å": "0.73 0.46 0.46", "from_the_nearest_atom_with_the_most_spin_Å": 3.67, "neighbours": "1 N at 1.95 Å and 3 Si at 2.45 to 2.50 Å", "spin_on_each_atom": {"HSE06": 0.011, "DD-PBE0": 0.013, "r²SCAN": 0.01, "PBEsol": 0.016, "PBEsol on the mesh": 0.013}, "spin_in_its_sphere_in_HSE06": {"s": -0.001, "d": 0.001}, "isotropic_a_MHz": {"HSE06": -5.27, "DD-PBE0": -4.76, "r²SCAN": -4.5, "PBEsol": -3.31, "PBEsol on the mesh": -3.09}, "axial_b_MHz": {"HSE06": 0.56, "DD-PBE0": 0.7, "r²SCAN": 0.71, "PBEsol": 0.95, "PBEsol on the mesh": 0.58}, "principal_values_in_HSE06_MHz": [-6.18, -5.48, -4.15], "axis_of_b_in_HSE06": "0.88 0.34 0.34", "quadrupole_coupling_eQVzz/h_MHz": {"HSE06": -3.07, "DD-PBE0": -3.05, "r²SCAN": -3.04, "PBEsol": -2.99, "PBEsol on the mesh": -2.98}, "η_in_HSE06": 0.23}, {"nucleus": "²⁹Si", "count": 1, "role": "the one with the most spin in HSE06", "place_Å": "1.20 -2.12 -2.11", "neighbours": "3 Si at 2.33 Å", "spin_on_each_atom": {"HSE06": 0.533, "DD-PBE0": 0.484, "r²SCAN": 0.521, "PBEsol": 0.396, "PBEsol on the mesh": 0.438}, "spin_in_its_sphere_in_HSE06": {"s": 0.033, "p": 0.184, "d": -0.002}, "isotropic_a_MHz": {"HSE06": -269, "DD-PBE0": -224, "r²SCAN": -294, "PBEsol": -175, "PBEsol on the mesh": -212}, "axial_b_MHz": {"HSE06": -58.5, "DD-PBE0": -53.8, "r²SCAN": -57.6, "PBEsol": -44.2, "PBEsol on the mesh": -48.7}, "principal_values_in_HSE06_MHz": [-386, -211, -210], "axis_of_b_in_HSE06": "-0.58 0.58 0.58"}, {"nucleus": "²⁹Si", "count": 2, "place_Å": "3.83 -2.06 -4.79", "from_the_nearest_atom_with_the_most_spin_Å": 3.75, "neighbours": "4 Si at 2.35 to 2.36 Å", "spin_on_each_atom": {"HSE06": 0.036, "DD-PBE0": 0.036, "r²SCAN": 0.035, "PBEsol": 0.035, "PBEsol on the mesh": 0.036}, "spin_in_its_sphere_in_HSE06": {"s": 0.004, "p": 0.01, "d": 0.002}, "isotropic_a_MHz": {"HSE06": -36.1, "DD-PBE0": -33.5, "r²SCAN": -36.7, "PBEsol": -29.5, "PBEsol on the mesh": -28.7}, "axial_b_MHz": {"HSE06": -3.91, "DD-PBE0": -3.84, "r²SCAN": -3.95, "PBEsol": -3.67, "PBEsol on the mesh": -3.69}, "principal_values_in_HSE06_MHz": [-43.9, -32.9, -31.4], "axis_of_b_in_HSE06": "-0.52 0.68 0.52"}, {"nucleus": "²⁹Si", "count": 1, "place_Å": "1.10 -4.78 -4.78", "from_the_nearest_atom_with_the_most_spin_Å": 3.77, "neighbours": "4 Si at 2.35 to 2.36 Å", "spin_on_each_atom": {"HSE06": 0.031, "DD-PBE0": 0.032, "r²SCAN": 0.031, "PBEsol": 0.031, "PBEsol on the mesh": 0.032}, "spin_in_its_sphere_in_HSE06": {"s": 0.004, "p": 0.009, "d": 0.002}, "isotropic_a_MHz": {"HSE06": -31.8, "DD-PBE0": -29.5, "r²SCAN": -32.4, "PBEsol": -26.2, "PBEsol on the mesh": -24.8}, "axial_b_MHz": {"HSE06": -3.43, "DD-PBE0": -3.34, "r²SCAN": -3.47, "PBEsol": -3.16, "PBEsol on the mesh": -3.18}, "principal_values_in_HSE06_MHz": [-38.6, -29.0, -27.7], "axis_of_b_in_HSE06": "0.68 -0.52 -0.52"}, {"nucleus": "²⁹Si", "count": 2, "place_Å": "5.19 -6.14 -0.69", "from_the_nearest_atom_with_the_most_spin_Å": 5.84, "neighbours": "4 Si at 2.35 to 2.36 Å", "spin_on_each_atom": {"HSE06": 0.018, "DD-PBE0": 0.019, "r²SCAN": 0.019, "PBEsol": 0.018, "PBEsol on the mesh": 0.019}, "spin_in_its_sphere_in_HSE06": {"s": 0.002, "p": 0.006}, "isotropic_a_MHz": {"HSE06": -19.7, "DD-PBE0": -20.2, "r²SCAN": -20.7, "PBEsol": -20.4, "PBEsol on the mesh": -20.8}, "axial_b_MHz": {"HSE06": -1.96, "DD-PBE0": -1.94, "r²SCAN": -1.97, "PBEsol": -1.77, "PBEsol on the mesh": -2.02}, "principal_values_in_HSE06_MHz": [-23.6, -18.0, -17.5], "axis_of_b_in_HSE06": "0.55 -0.56 0.62"}, {"nucleus": "²⁹Si", "count": 1, "place_Å": "-0.27 -6.13 -6.13", "from_the_nearest_atom_with_the_most_spin_Å": 5.87, "neighbours": "4 Si at 2.36 Å", "spin_on_each_atom": {"HSE06": 0.017, "DD-PBE0": 0.017, "r²SCAN": 0.017, "PBEsol": 0.017, "PBEsol on the mesh": 0.018}, "spin_in_its_sphere_in_HSE06": {"s": 0.002, "p": 0.005}, "isotropic_a_MHz": {"HSE06": -17.9, "DD-PBE0": -18.4, "r²SCAN": -19.0, "PBEsol": -18.9, "PBEsol on the mesh": -20.0}, "axial_b_MHz": {"HSE06": -1.84, "DD-PBE0": -1.84, "r²SCAN": -1.88, "PBEsol": -1.73, "PBEsol on the mesh": -1.86}, "principal_values_in_HSE06_MHz": [-21.6, -16.3, -15.8], "axis_of_b_in_HSE06": "0.60 0.57 0.57"}, {"nucleus": "²⁹Si", "count": 1, "place_Å": "-0.25 -3.41 -3.41", "from_the_nearest_atom_with_the_most_spin_Å": 2.33, "neighbours": "4 Si at 2.33 to 2.35 Å", "spin_on_each_atom": {"HSE06": 0.025, "DD-PBE0": 0.026, "r²SCAN": 0.021, "PBEsol": 0.026, "PBEsol on the mesh": 0.029}, "spin_in_its_sphere_in_HSE06": {"s": -0.001, "p": -0.002, "d": 0.005}, "isotropic_a_MHz": {"HSE06": 10.5, "DD-PBE0": 9.22, "r²SCAN": 8.85, "PBEsol": 7.35, "PBEsol on the mesh": 7.18}, "axial_b_MHz": {"HSE06": -0.99, "DD-PBE0": -1.12, "r²SCAN": -0.94, "PBEsol": -1.2, "PBEsol on the mesh": -1.27}, "principal_values_in_HSE06_MHz": [12.2, 10.7, 8.5], "axis_of_b_in_HSE06": "0.45 0.63 0.63"}], "agreement_between_methods": {"about": "Each is against HSE06. The overlap is 1 − Σ|s − s′|/Σ(|s| + |s′|) over all atoms, and is 1 where their spins are the same. The counts and the mean are over the shells above that have a principal value of 5 MHz or more in HSE06, and the mean is of the changes' sizes, in the principal value whose axis lies nearest to that of HSE06's largest.", "DD-PBE0": {"overlap_of_the_atoms'_spins": 0.95, "shells_with_the_same_sign_of_a": "8 of 8", "same_strongest_shell": true, "mean_change_in_the_largest_principal_value_percent": 6}, "r²SCAN": {"overlap_of_the_atoms'_spins": 0.96, "shells_with_the_same_sign_of_a": "8 of 8", "same_strongest_shell": true, "mean_change_in_the_largest_principal_value_percent": 6}, "PBEsol": {"overlap_of_the_atoms'_spins": 0.85, "shells_with_the_same_sign_of_a": "8 of 8", "same_strongest_shell": true, "mean_change_in_the_largest_principal_value_percent": 16}}, "host_crystal": {"space_group": "Fd-3m", "primitive_cell_Å": ["0.0000 2.7221 -2.7221", "-2.7221 -2.7221 0.0000", "0.0000 2.7221 2.7221"], "supercell_matrix": [[-3, -6, -3], [-3, 0, 3], [-3, 0, -3]], "nearest_image_Å": 16.3}, "run_times": ["a rough start in PBEsol or PBEsol+U, an HSE06 relaxation, and the couplings in HSE06 and then in the three other methods, and in PBEsol on a mesh, in VASP (216 atoms): 4,024 s on 32 vCPUs (Intel Xeon)."]}